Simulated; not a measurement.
{"formula": "MnI2", "space_group": "P-3m1", "property": "formation and cohesive energy", "units": {"formation energy": "eV per atom", "cohesive energy": "eV per atom"}, "notes": ["The measured volume is a single paper's, mostly at room temperature, and other papers' can differ from it by 1 or 2%.", "These energies are for 0 K, without zero-point motion, and without spin–orbit coupling unless their method names it.", "The starting structure is a calculated one from the Materials Project, with 3 atoms in the primitive cell.", "The ground states with a U are in r²SCAN+U+rVV10 (U = 1.7 eV on Mn) and PBE+U (U = 3.9 eV on Mn).", "Each ground state has the lowest of a few collinear magnetic orders, which needn't be the real crystal's.", "A method without structure_from relaxed the crystal itself. Its time sums all of its runs on this crystal, with any search of magnetic orders. A method with structure_from starts from that ground state, whose runs its time leaves out, and so does one with relaxed_again_from, which then relaxes the crystal by its own method. Runs on elements and free atoms, which many crystals share, are mostly left out too. Machines differ, so like runs' times can differ severalfold. K-points are counted before symmetry."], "caution": "Some of these results are doubtful; see the notes after them.", "calculated": {"the local density approximation": [{"method": "LDA", "program": "our DFT code", "notes": ["Its PAW files were made for PBE, and in tests two programs' LDA formation energies typically differed by 0.01 eV per atom, and by 0.02 in oxides."], "values": {"formation energy": -0.165}, "volume_above_measured_percent": -11.8, "magnetic_order": "antiferromagnetic", "vCPU_hours": 0.8, "longest_run": "Our DFT code, LDA relaxation (12 atoms, 144 k-points, spin-polarised, 2 steps): 41 s on 16 vCPUs (Intel Xeon)"}], "GGAs": [{"method": "BLYP", "program": "our DFT code", "caution": "Some of these results are doubtful; see the notes after them.", "values": {"formation energy": -0.482}, "volume_above_measured_percent": 92.0, "magnetic_order": "antiferromagnetic", "vCPU_hours": 0.9, "longest_run": "Our DFT code, BLYP relaxation (6 atoms, 144 k-points, spin-polarised, 15 steps): 71 s on 16 vCPUs (Intel Xeon)"}, {"method": "PBE", "program": "VASP 6.6.1", "values": {"formation energy": -0.433}, "volume_above_measured_percent": 13.3, "magnetic_order": "antiferromagnetic"}, {"method": "PBE", "program": "our DFT code", "values": {"formation energy": -0.438}, "volume_above_measured_percent": 13.4, "magnetic_order": "antiferromagnetic", "vCPU_hours": 0.63, "longest_run": "Our DFT code, PBE single point with band energies (12 atoms, 144 k-points, bands at 66 k-points, spin-polarised): 28 s on 16 vCPUs (Intel Xeon)"}, {"method": "PBEsol", "program": "our DFT code", "values": {"formation energy": -0.327}, "volume_above_measured_percent": -4.4, "magnetic_order": "antiferromagnetic", "vCPU_hours": 0.56, "longest_run": "Our DFT code, PBEsol single point with band energies (12 atoms, 144 k-points, bands at 33 k-points, spin-polarised): 34 s on 16 vCPUs (Intel Xeon)"}, {"method": "PBEsol", "program": "VASP 6.6.1", "values": {"formation energy": -0.322}, "volume_above_measured_percent": -4.2, "magnetic_order": "antiferromagnetic"}, {"method": "revPBE", "program": "our DFT code", "caution": "Some of these results are doubtful; see the notes after them.", "values": {"formation energy": -0.5}, "volume_above_measured_percent": 42.9, "magnetic_order": "antiferromagnetic", "vCPU_hours": 1.0, "longest_run": "Our DFT code, revPBE relaxation (12 atoms, 144 k-points, spin-polarised, 5 steps): 1.9 min on 16 vCPUs (Intel Xeon)"}, {"method": "RPBE", "program": "our DFT code", "caution": "Some of these results are doubtful; see the notes after them.", "values": {"formation energy": -0.521}, "volume_above_measured_percent": 32.0, "magnetic_order": "antiferromagnetic", "vCPU_hours": 0.58, "longest_run": "Our DFT code, RPBE relaxation (12 atoms, 144 k-points, spin-polarised, 4 steps): 29 s on 16 vCPUs (AMD EPYC)"}], "GGAs with dispersion forces": [{"method": "BEEF-vdW", "program": "VASP 6.6.1", "values": {"formation energy": -0.572}, "volume_above_measured_percent": 9.5, "magnetic_order": "antiferromagnetic"}, {"method": "optB86b-vdW", "program": "VASP 6.6.1", "values": {"formation energy": -0.422}, "volume_above_measured_percent": -3.9, "magnetic_order": "antiferromagnetic"}, {"method": "optB88-vdW", "program": "VASP 6.6.1", "values": {"formation energy": -0.456}, "volume_above_measured_percent": -1.9, "magnetic_order": "antiferromagnetic"}, {"method": "PBE+D3", "program": "our DFT code", "caution": "Some of these results are doubtful; see the notes after them.", "values": {"formation energy": -0.474}, "volume_above_measured_percent": -6.2, "magnetic_order": "antiferromagnetic", "vCPU_hours": 0.59, "longest_run": "Our DFT code, PBE+D3 relaxation (12 atoms, 144 k-points, spin-polarised, 2 steps): 46 s on 16 vCPUs (Intel Xeon)", "notes_on_the_results": {"notes": ["D3's coefficients change steeply with this crystal's size, which may have given it a false cell, energy, modulus or magnetic order."]}}, {"method": "rev-vdW-DF2", "program": "VASP 6.6.1", "values": {"formation energy": -0.414}, "volume_above_measured_percent": -3.7, "magnetic_order": "antiferromagnetic"}, {"method": "revPBE+D3", "program": "our DFT code", "caution": "Some of these results are doubtful; see the notes after them.", "values": {"formation energy": -0.565}, "volume_above_measured_percent": -8.5, "magnetic_order": "antiferromagnetic", "vCPU_hours": 0.57, "longest_run": "Our DFT code, revPBE+D3 single point with band energies (12 atoms, 144 k-points, bands at 6 k-points, spin-polarised): 21 s on 16 vCPUs (Intel Xeon)", "notes_on_the_results": {"notes": ["D3's coefficients change steeply with this crystal's size, which may have given it a false cell, energy, modulus or magnetic order."]}}, {"method": "rVV10", "program": "VASP 6.6.1", "values": {"formation energy": -0.369}, "volume_above_measured_percent": -1.4, "magnetic_order": "antiferromagnetic"}, {"method": "vdW-DF-cx", "program": "VASP 6.6.1", "values": {"formation energy": -0.407}, "volume_above_measured_percent": -5.2, "magnetic_order": "antiferromagnetic", "notes_on_the_results": {"notes": ["Its formation energy is from antiferromagnetic fcc Mn (space group Fm-3m, not its usual form) and solid I₂ (space group Cmce)."]}}, {"method": "vdW-DF2", "program": "VASP 6.6.1", "values": {"formation energy": -0.499}, "volume_above_measured_percent": 9.0, "magnetic_order": "antiferromagnetic"}, {"method": "vdW-DF3-opt2", "program": "VASP 6.6.1", "values": {"formation energy": -0.399}, "volume_above_measured_percent": -5.0, "magnetic_order": "antiferromagnetic", "notes_on_the_results": {"notes": ["Its formation energy is from antiferromagnetic fcc Mn (space group Fm-3m, not its usual form) and solid I₂ (space group Cmce)."]}}], "meta-GGAs": [{"method": "LAK", "program": "VASP 6.6.1", "values": {"formation energy": -0.821}, "volume_above_measured_percent": 6.1, "magnetic_order": "antiferromagnetic"}, {"method": "MS2", "program": "VASP 6.6.1", "values": {"formation energy": -0.586}, "volume_above_measured_percent": 3.7, "magnetic_order": "antiferromagnetic", "notes_on_the_results": {"notes": ["Its formation energy is from antiferromagnetic distorted δ-Mn (space group I4/mmm, not its usual form) and solid I₂ (space group Cmce)."]}}, {"method": "revTPSS", "program": "VASP 6.6.1", "notes": ["In our tests this functional took one or more elements, which it isn't run on, to energies that seem too low by over 0.1 eV per atom. A compound could do the same."], "caution": "Some of these results are doubtful; see the notes after them.", "values": {"formation energy": -0.483}, "volume_above_measured_percent": 24.3, "magnetic_order": "antiferromagnetic"}, {"method": "r²SCAN", "program": "our DFT code", "values": {"formation energy": -0.83, "cohesive energy": 2.74}, "volume_above_measured_percent": 4.3, "magnetic_order": "antiferromagnetic", "vCPU_hours": 0.65, "longest_run": "Our DFT code, r²SCAN single point with band energies (12 atoms, 144 k-points, bands at 38 k-points, spin-polarised): 44 s on 16 vCPUs (Intel Xeon)"}, {"method": "r²SCAN", "program": "VASP 6.6.1", "values": {"formation energy": -0.831, "cohesive energy": 2.74}, "volume_above_measured_percent": 4.4, "magnetic_order": "antiferromagnetic"}, {"method": "r²SCAN", "program": "ABINIT 10.8.3", "values": {"formation energy": -0.836}, "volume_above_measured_percent": 4.3, "magnetic_order": "antiferromagnetic"}, {"method": "r²SCAN+D3", "program": "our DFT code", "caution": "Some of these results are doubtful; see the notes after them.", "values": {"formation energy": -0.845}, "volume_above_measured_percent": -1.6, "magnetic_order": "antiferromagnetic", "vCPU_hours": 1.0, "longest_run": "Our DFT code, r²SCAN+D3 single point with band energies (12 atoms, 144 k-points, bands at 38 k-points, spin-polarised): 81 s on 16 vCPUs (Intel Xeon)", "notes_on_the_results": {"notes": ["D3's coefficients change steeply with this crystal's size, which may have given it a false cell, energy, modulus or magnetic order."]}}, {"method": "r²SCAN+D4", "program": "our DFT code", "values": {"formation energy": -0.837}, "volume_above_measured_percent": -0.2, "magnetic_order": "antiferromagnetic", "vCPU_hours": 0.64, "longest_run": "Our DFT code, r²SCAN+D4 single point with band energies (12 atoms, 144 k-points, bands at 66 k-points, spin-polarised): 33 s on 16 vCPUs (AMD EPYC)"}, {"method": "r²SCAN+rVV10", "program": "our DFT code", "values": {"formation energy": -0.813, "cohesive energy": 2.94}, "volume_above_measured_percent": -2.0, "magnetic_order": "antiferromagnetic", "vCPU_hours": 0.86, "longest_run": "Our DFT code, r²SCAN+rVV10 single point with band energies (12 atoms, 144 k-points, bands at 66 k-points, spin-polarised): 57 s on 16 vCPUs (Intel Xeon)", "notes_on_the_results": {"notes": ["Its formation energy is from antiferromagnetic δ-Mn (space group Im-3m, lower in r²SCAN+rVV10 than its usual form) and solid I₂ (space group Cmce)."]}}, {"method": "SCAN", "program": "VASP 6.6.1", "values": {"formation energy": -0.718}, "volume_above_measured_percent": 2.5, "magnetic_order": "antiferromagnetic"}, {"method": "r²SCAN+rVV10, corrected for spin–orbit coupling", "program": "our DFT code", "structure_from": "r²SCAN+rVV10", "spin_orbit_shift_from": {"formation energy": "r²SCAN+rVV10+SOC in our DFT code"}, "values": {"formation energy": -0.795}, "vCPU_hours": 3.9, "longest_run": "Our DFT code, r²SCAN+rVV10+SOC single point with band energies (12 atoms, 18 k-points, with a search for the band edges over many further k-points): 13 min on 16 vCPUs (AMD EPYC)", "notes_on_the_results": {"notes": ["Its formation energy is from antiferromagnetic δ-Mn (space group Im-3m, lower in r²SCAN+rVV10 than its usual form) and solid I₂ (space group Cmce)."]}}, {"method": "r²SCAN, corrected for spin–orbit coupling", "program": "our DFT code", "structure_from": "r²SCAN", "spin_orbit_shift_from": {"formation energy": "r²SCAN+SOC in our DFT code"}, "values": {"formation energy": -0.812}, "vCPU_hours": 5.6, "longest_run": "Our DFT code, r²SCAN+SOC single point with band energies (12 atoms, 18 k-points, with a search for the band edges over many further k-points): 18 min on 16 vCPUs (Intel Xeon)"}], "functionals with a Hubbard U": [{"method": "PBE+U", "program": "our DFT code", "is_fitted_to_such_measurements": true, "notes": ["The reference energies of O₂, F₂, Cl₂ and each metal with a U, and most values of U, were fitted to measured formation enthalpies, which may have included this crystal's."], "values": {"formation energy": -0.785}, "volume_above_measured_percent": 18.1, "magnetic_order": "ferromagnetic, undecided", "vCPU_hours": 0.2, "longest_run": "Our DFT code, PBE+U single point (12 atoms, 36 k-points, spin-polarised, light settings): 14 s on 4 vCPUs (Intel Xeon)"}, {"method": "r²SCAN+U+rVV10", "program": "our DFT code", "is_fitted_to_such_measurements": true, "notes": ["The reference energies of O₂, F₂, Cl₂ and each metal with a U, and most values of U, were fitted to measured formation enthalpies, which may have included this crystal's."], "values": {"formation energy": -0.849}, "volume_above_measured_percent": -0.5, "magnetic_order": "antiferromagnetic", "vCPU_hours": 0.24, "longest_run": "Our DFT code, r²SCAN+U+rVV10 single point with band energies (6 atoms, 225 k-points, bands at 20 k-points, spin-polarised): 13 s on 4 vCPUs (AMD EPYC)"}, {"method": "r²SCAN+U+rVV10, corrected for spin–orbit coupling", "program": "our DFT code", "structure_from": "r²SCAN+U+rVV10", "spin_orbit_shift_from": {"formation energy": "r²SCAN+U+rVV10+SOC in our DFT code"}, "is_fitted_to_such_measurements": true, "notes": ["The reference energies of O₂, F₂, Cl₂ and each metal with a U, and most values of U, were fitted to measured formation enthalpies, which may have included this crystal's."], "values": {"formation energy": -0.831}, "vCPU_hours": 0.57, "longest_run": "Our DFT code, r²SCAN+U+rVV10+SOC single point with band energies (6 atoms, 36 k-points, with a search for the band edges over many further k-points): 1.9 min on 16 vCPUs (Intel Xeon)"}], "hybrid functionals": [{"method": "B3LYP", "program": "our DFT code", "caution": "Some of these results are doubtful; see the notes after them.", "values": {"formation energy": -0.937}, "volume_above_measured_percent": 74.7, "magnetic_order": "antiferromagnetic, undecided", "vCPU_hours": 14, "longest_run": "Our DFT code, B3LYP relaxation (12 atoms, 48 k-points, spin-polarised, 18 steps): 14 min on 32 vCPUs (Intel Xeon)"}, {"method": "HSE06", "program": "our DFT code", "values": {"formation energy": -0.948}, "volume_above_measured_percent": 12.4, "magnetic_order": "antiferromagnetic, undecided", "vCPU_hours": 9.5, "longest_run": "Our DFT code, HSE06 relaxation (12 atoms, 48 k-points, spin-polarised, 8 steps): 5.7 min on 32 vCPUs (Intel Xeon)"}, {"method": "HSEsol", "program": "our DFT code", "values": {"formation energy": -0.935}, "volume_above_measured_percent": 0.2, "magnetic_order": "antiferromagnetic", "vCPU_hours": 34, "longest_run": "Our DFT code, HSEsol relaxation (12 atoms, 48 k-points, spin-polarised, 7 steps): 43 min on 32 vCPUs (Intel Xeon)"}, {"method": "PBE0", "program": "our DFT code", "values": {"formation energy": -0.962}, "volume_above_measured_percent": 12.2, "magnetic_order": "antiferromagnetic, undecided", "vCPU_hours": 12, "longest_run": "Our DFT code, PBE0 relaxation (12 atoms, 48 k-points, spin-polarised, 10 steps): 9.1 min on 32 vCPUs (Intel Xeon)"}, {"method": "r²SCAN0", "program": "our DFT code", "values": {"formation energy": -1.083}, "volume_above_measured_percent": 5.2, "magnetic_order": "antiferromagnetic, undecided", "vCPU_hours": 12, "longest_run": "Our DFT code, r²SCAN0 single point (12 atoms, 48 k-points, spin-polarised): 13 min on 32 vCPUs (AMD EPYC)"}, {"method": "r²SCANh", "program": "our DFT code", "values": {"formation energy": -0.955}, "volume_above_measured_percent": 4.7, "magnetic_order": "antiferromagnetic, undecided", "vCPU_hours": 6.3, "longest_run": "Our DFT code, r²SCANh single point (12 atoms, 48 k-points, spin-polarised): 5.8 min on 32 vCPUs (AMD EPYC)"}, {"method": "HSE06, corrected for spin–orbit coupling", "program": "our DFT code", "structure_from": "HSE06", "spin_orbit_shift_from": {"formation energy": "r²SCAN+SOC in our DFT code"}, "values": {"formation energy": -0.931}, "vCPU_hours": 0.36, "longest_run": "Our DFT code, r²SCAN+SOC single point with band energies (12 atoms, 18 k-points, bands at 12 k-points): 81 s on 16 vCPUs (AMD EPYC)"}]}, "without_a_value": [{"methods": ["AM05 in VASP", "OFR2 in VASP"], "why": "It gave no result. The electrons did not reach self-consistency."}, {"methods": ["r²SCAN-L in VASP"], "why": "Our set-up doesn't run it."}], "notes_on_the_results": {"notes_on_several_methods": [{"methods": ["BLYP", "revPBE", "revTPSS", "B3LYP"], "note": "Its relaxation moved far from the starting structure, so its bonding may differ from the real crystal's."}, {"methods": ["BLYP", "PBE", "PBEsol", "revPBE", "RPBE", "BEEF-vdW"], "note": "Its formation energy is from α-Mn (space group I-43m, taken as ferrimagnetic, unlike the real metal) and solid I₂ (space group Cmce)."}, {"methods": ["BLYP", "revPBE", "RPBE", "B3LYP"], "note": "Its layers, chains or molecules are all but unbound in this functional, so its volume probably depends on where the relaxation stopped."}, {"methods": ["optB86b-vdW", "optB88-vdW", "PBE+D3", "rev-vdW-DF2", "revPBE+D3", "rVV10", "vdW-DF2", "revTPSS"], "note": "Its formation energy is from antiferromagnetic γ-Mn (space group I4/mmm, not its usual form) and solid I₂ (space group Cmce)."}, {"methods": ["LAK", "r²SCAN+D3", "r²SCAN+D4", "SCAN", "B3LYP", "HSE06", "HSEsol", "PBE0", "r²SCAN0", "r²SCANh", "HSE06, corrected for spin–orbit coupling"], "note": "Its formation energy is from antiferromagnetic δ-Mn (space group Im-3m, not its usual form) and solid I₂ (space group Cmce)."}, {"methods": ["r²SCAN", "r²SCAN, corrected for spin–orbit coupling"], "note": "Its formation energy is from antiferromagnetic δ-Mn (space group Im-3m, lower in r²SCAN than its usual form) and solid I₂ (space group Cmce)."}]}}